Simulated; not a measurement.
{"formula": "Lu2CuB4O10", "space_group": "P2_1/c", "property": "band gap", "method": {"name": "HSE06, without phonons or spin–orbit coupling", "program": "dft", "known_error": "In our tests on nine magnetic oxides of copper, HSE06's gap was always wider than the measured one, by 1.4 eV on average."}, "notes": ["The least direct gap is taken within one spin.", "Excitations within a partly filled d shell can absorb light far below this gap.", "Coordinates of k are in the reciprocal axes of the conventional cell.", "The remaining notes are on the crystal's structure and ground state.", "r²SCAN can choose the wrong magnetic order, or give one to a crystal that really has none."], "caution": "The crystal's structure or ground state is in some doubt; see the notes after the results.", "structure": {"cell": {"a": 4.525, "b": 7.176, "c": 9.25, "beta": 89.8}, "sites": [["Lu", "4e", 0.0023, 0.1029, 0.3352], ["Cu", "2a", 0, 0, 0], ["B", "4e", 0.4632, 0.7307, 0.9201], ["B", "4e", 0.4695, 0.0974, 0.8368], ["O", "4e", 0.214, 0.5898, 0.6663], ["O", "4e", 0.2312, 0.6088, 0.9597], ["O", "4e", 0.3215, 0.5897, 0.3612], ["O", "4e", 0.3374, 0.164, 0.6984], ["O", "4e", 0.3537, 0.2214, 0.9519]], "relaxed_in": "r²SCAN", "starting_structure": "a measured one from the Crystallography Open Database"}, "values": {"band_gap_eV": 3.88, "gap_type": "indirect", "valence_top_at": "Γ", "conduction_bottom_at": "zone-boundary point k = (0.5, 0, 0)", "least_direct_gap_eV": 3.97, "least_direct_gap_at": "zone-boundary point k = (0.5, 0, 0)", "sizes_of_the_largest_moments_within_atomic_spheres_μB": {"Cu": 0.75}}, "ground_state": {"method": "r²SCAN", "program": "dft", "energy_above_hull_meV_per_atom": 0, "band_gap_eV": 1.38, "magnetic_order": "ferromagnetic", "kind_of_order_is_decided_in_this_method": false}, "notes_on_the_results": {"notes": ["Both edges belong to the minority spin.", "The remaining notes are on the crystal's structure and ground state.", "The magnetic order is undecided, since the lowest states are too close to rank with confidence."]}, "run_times": {"this_property": ["HSE06 single point with band energies (34 atoms, 30 k-points, bands at 7 k-points, spin-polarised): 1.9 min on 16 vCPUs (AMD EPYC)."]}}